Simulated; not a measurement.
{"formula": "Ba6Rh2Ag", "space_group": "C2/m", "property": "electric field gradients and quadrupole couplings", "method": {"name": "r²SCAN", "program": "dft", "known_error": "In our tests on 74 crystals, 83 quadrupole couplings of various elements lay typically 10% from the measured ones, and within 25% four times in five, though small ones can be far off."}, "notes": ["The gradients are for atoms at rest. Vzz is the tensor's principal value of largest size. A coupling is the size of eQVzz/h, for the isotope's tabulated quadrupole moment Q (Stone, IAEA, INDC(NDS)-0833, 2021). A site's number counts its element's sites in the structure's order."], "caution": "Some of these results are doubtful; see the notes after them.", "structure": {"cell": {"a": 15.041, "b": 6.009, "c": 10.389, "beta": 119.12}, "sites": [["Ba", "4i", 0.0226, 0, 0.703], ["Ba", "4i", 0.2975, 0, 0.413], ["Ba", "4i", 0.3432, 0, 0.9008], ["Rh", "4i", 0.1827, 0, 0.6147], ["Ag", "2a", 0, 0, 0]], "relaxed_in": "r²SCAN", "starting_structure": "a calculated one from the Alexandria database"}, "values": {"sites": {"Ba1": {"Vzz_1e21_V_per_m2": 3.99, "asymmetry": 0.57, "Vzz_axis": "along b", "isotope": "137Ba", "quadrupole_coupling_size_MHz": 22.8, "highest_NQR_line_MHz": 12.0}, "Ba2": {"Vzz_1e21_V_per_m2": 5.66, "asymmetry": 0.15, "Vzz_axis": "at 89° to its shortest bond (to Rh)", "isotope": "137Ba", "quadrupole_coupling_size_MHz": 32.3, "highest_NQR_line_MHz": 16.2}, "Ba3": {"Vzz_1e21_V_per_m2": -6.02, "asymmetry": 0.84, "Vzz_axis": "along b", "isotope": "137Ba", "quadrupole_coupling_size_MHz": 34.4, "highest_NQR_line_MHz": 19.1}, "Rh": {"Vzz_1e21_V_per_m2": 2.94, "asymmetry": 0.42}, "Ag": {"Vzz_1e21_V_per_m2": -7.41, "asymmetry": 0.6}}}, "ground_state": {"method": "r²SCAN", "program": "dft", "energy_above_hull_meV_per_atom": 51, "magnetic_order": "none"}, "notes_on_the_results": {"notes": ["At Rh and Ag, a coarser mesh of k-points may change the gradient by up to a quarter, or by 0.04 × 10²¹ V/m² where it is small.", "Where the asymmetry is near 1, Vzz's sign and axis say little.", "The remaining notes are on the crystal's structure and ground state.", "Another structure of this formula, one from Alexandria in space group P-31m, lies 29 meV per atom below the crystal."]}, "run_times": {"this_property": ["r²SCAN single point with electric field gradients, 2 runs (9 atoms): 18 s (450 k-points) and 29 s (960 k-points) on 16 vCPUs (AMD EPYC)."]}}